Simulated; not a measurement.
{"formula": "FeRhIr2", "space_group": "I4/mmm", "property": "electric field gradients and quadrupole couplings", "method": {"name": "r²SCAN", "program": "dft", "known_error": "These runs use the DFT code's usual PAW data, as the ground state did."}, "notes": ["The gradients are for atoms at rest. Vzz is the tensor's principal value of largest size. A coupling is the size of eQVzz/h, for the isotope's tabulated quadrupole moment Q (Stone, IAEA, INDC(NDS)-0833, 2021).", "Spin–orbit coupling is left out, which can move the gradients at and beside Ir. In our tests it moved some heavy elements' by next to nothing, and Bi's in Bi₂Se₃ by over half.", "The gradients are those of the magnetic state, whose order, uneven filling of the orbitals or slight distortion can give a site a gradient or an asymmetry that the structure's symmetry forbids. Where it makes a site's atoms differ, the largest is given. An NQR line leaves out the hyperfine field of that order, which would split it.", "The remaining notes are on the crystal's structure and ground state.", "r²SCAN puts the magnetic metals Cr, Fe and Co too low in energy beside many of their compounds, so one that has been made can seem unstable, most of all where that element is among its competing phases.", "r²SCAN can give a metal moments that are too large, or that the real one lacks, and can choose the wrong order."], "caution": "Some of these results are doubtful; see the notes after them.", "structure": {"cell": {"a": 3.807, "c": 7.54}, "sites": [["Fe", "2a", 0, 0, 0], ["Rh", "2b", 0, 0, 0.5], ["Ir", "4d", 0, 0.5, 0.25]], "relaxed_in": "r²SCAN", "starting_structure": "a calculated one from the Alexandria database"}, "values": {"sites": {"Fe": {"Vzz_1e21_V_per_m2": -2.7, "asymmetry": 0.0}, "Rh": {"Vzz_1e21_V_per_m2": -2.57, "asymmetry": 0.0}, "Ir": {"Vzz_1e21_V_per_m2": 4.14, "asymmetry": 0.0, "Vzz_axis": "along c", "isotope": "191Ir", "quadrupole_coupling_size_MHz": 81.6, "highest_NQR_line_MHz": 40.8}}}, "ground_state": {"method": "r²SCAN", "program": "dft", "energy_above_hull_meV_per_atom": 36, "magnetic_order": "ferromagnetic"}, "notes_on_the_results": {"notes": ["By Löwdin's projections in the DFT code, Ir's d orbitals hold 7.96 electrons, and dxy + dx²−y² − (dxz + dyz)/2 − dz² is −0.06, with z along the axis of Vzz. These counts move charge from anions to cations, so they compare only between sites with like neighbours, and to about 0.03 electron. A positive imbalance makes Vzz more positive, but uneven p orbitals, which aren't counted, often outweigh it.", "The gradient at Ir is less sure than the known error says.", "At Fe and Rh, a coarser mesh of k-points may change the gradient by up to a quarter, or by 0.04 × 10²¹ V/m² where it is small."]}, "run_times": {"this_property": ["r²SCAN single point with electric field gradients (4 atoms, 18,000 k-points, spin-polarised): 45 s on 16 vCPUs (Intel Xeon).", "r²SCAN single point with electric field gradients on a coarser k-mesh as a check (4 atoms, 7,776 k-points, spin-polarised): 1.9 min on 4 vCPUs (Intel Xeon).", "r²SCAN single point (4 atoms, 3,888 k-points, spin-polarised): 2.6 min on 4 vCPUs (Intel Xeon).", "Together these used 30 vCPU-minutes."]}}